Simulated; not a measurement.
{"formula": "Ba4Sr3Ca", "space_group": "C2/m", "property": "magnetic ground state among collinear orders", "method": {"name": "r²SCAN", "program": "dft", "known_error": "On metals with no moment on V to Ni or in an f shell in our tests, it told rightly whether a magnet has a net moment or is an antiferromagnet in 4 of 7, gave moments to 7 of 18 that have no magnetic order, and made weak magnets' moments several times too large. Its competing phases and elements may have used any of our builds. Put on one zero, their energies agreed within 0.13 meV per atom in nine of ten, but about one magnetic run in fifty ended in another state."}, "notes": ["The moments are spins alone, and a site's is that within a sphere whose radius is about 0.4 of its atom's shortest bond.", "A label such as Ba1 counts that element's sites, in the structure's order."], "caution": "Some of these results are doubtful; see the notes after them.", "structure": {"cell": {"a": 29.521, "b": 4.439, "c": 7.623, "beta": 105.03}, "sites": [["Ba", "4i", 0.2515, 0, 0.2518], ["Ba", "4i", 0.3794, 0, 0.0416], ["Sr", "2a", 0, 0, 0], ["Sr", "4i", 0.1178, 0, 0.4582], ["Ca", "2d", 0, 0.5, 0.5]], "relaxed_in": "r²SCAN", "starting_structure": "a calculated one from the Alexandria database"}, "values": {"magnetic_order": "antiferromagnetic", "kind_of_order_is_decided_in_this_method": true, "net_moment_μB_per_formula_unit": 0.0, "site_moments_μB": {"Ba1": [0.04, -0.04], "Ba2": [0.08, -0.08], "Sr2": [0.04, -0.04]}, "list_of_orders": [{"order": "spins opposed in all of the Ba1–Ba1 pairs at 4.31 Å, all of the Ba1–Ba2 pairs at 4.41 Å, all of the Ba1–Ba1 pairs at 4.41 Å and all of the Ba2–Ba2 pairs at 7.30 Å", "energy_meV_per_magnetic_atom": -26}, {"order": "spins opposed in all of the Ba1–Ba1 pairs at 4.31 Å, all of the Ba1–Ba2 pairs at 4.41 Å, all of the Ba1–Ba1 pairs at 4.41 Å and none of the Ba2–Ba2 pairs at 7.30 Å", "energy_meV_per_magnetic_atom": -4.7}, {"order": "parallel spins on Ba1 with Ba2 opposed", "energy_meV_per_magnetic_atom": 0}]}, "ground_state": {"method": "r²SCAN", "program": "dft", "energy_above_hull_meV_per_atom": 6}, "notes_on_the_results": {"notes": ["By their coarse meshes of k-points, the list's energies can be several meV off.", "Spins are parallel out to 4.44 Å, and opposed in all of the Sr2–Sr2 pairs at 7.15 Å and in all of the Ba2–Sr2 pairs at 7.28 Å. The spins form alternating (100) layers, 6.8 to 7.5 Å apart. DFT often gives a metal weak moments that the real one lacks, so this one's may not be real.", "This is the lowest state found from 13 collinear starts. The list's distances and energies, per magnetic atom, are from rougher runs with fewer k-points, on the structure relaxed from parallel spins. The order that ends lowest has all of Ba2–Ba2 at 7.30 Å opposed. With the two compared states relaxed and with the full k-points, this state lies 33 meV per magnetic atom below the state whose large Ba spins are parallel. The list leaves out further states, from +2.2 up. The atoms that count as magnetic here are half of the Ba and 2/3 of the Sr."]}}